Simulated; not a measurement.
{"formula": "Tl4Sc3NpSe8", "space_group": "R-3m", "property": "magnetic ground state among collinear orders", "method": {"name": "r²SCAN+rVV10", "program": "dft", "known_error": "On compounds of Ce, Yb and the actinides in our tests, it told rightly whether a magnet has a net moment or is an antiferromagnet in 29 of 41, and gave moments to 30 of 43 that have no magnetic order."}, "notes": ["The moments are spins alone, and a site's is that within a sphere whose radius is about 0.4 of its atom's shortest bond.", "A partly filled 5f shell has several states in r²SCAN, and a calculation can end in one that is up to 0.1 eV per atom above the lowest, with another gap and another ranking of the magnetic orders.", "The moments on neptunium are the spins alone, without the orbital moment, which opposes the spin and is usually as large or larger. The real moments on neptunium, and their order, may be quite different, or they may vanish.", "r²SCAN puts the filled 5f levels of neptunium too high and the empty ones too low, so the real gap may be much wider than r²SCAN's. The ground state leaves out spin–orbit coupling, which may narrow or close its gap."], "caution": "Some of these results are doubtful; see the notes after them.", "structure": {"cell": {"a": 8.037, "c": 22.955}, "sites": [["Tl", "3a", 0, 0, 0], ["Tl", "9e", 0.5, 0, 0], ["Sc", "9d", 0.5, 0, 0.5], ["Np", "3b", 0, 0, 0.5], ["Se", "6c", 0, 0, 0.2315], ["Se", "18h", 0.1585, 0.8415, 0.0998]], "relaxed_in": "r²SCAN+rVV10", "starting_structure": "a calculated one from the Alexandria database"}, "values": {"magnetic_order": "antiferromagnetic", "kind_of_order_is_decided_in_this_method": false, "net_moment_μB_per_formula_unit": 0.0, "site_moments_μB": {"Np": [3.62, -3.62]}, "list_of_orders": [{"order": "spins opposed in 2/3 of the Np–Np pairs at 8.02 Å and 1/3 at 8.96 Å", "energy_meV_per_magnetic_atom": -373}, {"order": "spins opposed in 2/3 of the Np–Np pairs at 8.02 Å and 2/3 at 8.96 Å", "energy_meV_per_magnetic_atom": -373}, {"order": "the ground state's order (spins opposed in none of the Np–Np pairs at 8.02 Å and all at 8.96 Å)", "energy_meV_per_magnetic_atom": -373}, {"order": "parallel spins", "energy_meV_per_magnetic_atom": 0}]}, "ground_state": {"method": "r²SCAN+rVV10", "program": "dft", "energy_above_hull_meV_per_atom": 15}, "notes_on_the_results": {"notes": ["By their coarse meshes of k-points, the list's energies can be several meV off.", "The magnetic order is undecided, since the states that were compared may fill their orbitals differently. The values are for the one that ends lowest. Spins are parallel out to 8.04 Å, and opposed in all of the Np–Np pairs at 8.95 Å and in all at 12.03 Å. The spins form alternating (001) layers, 7.7 Å apart. With its spins parallel, the net moment is 4.00 μB per formula unit, which counts the spin outside the spheres too.", "This is the lowest state found from six collinear starts. The list's distances and energies, per Np, are from rougher runs with fewer k-points, on the structure relaxed from parallel spins. With the two compared states relaxed and with the full k-points, this state lies 381 meV per Np below parallel spins. The order that is lowest in the list has no final run to set against this one, so the pattern of the opposed spins is in doubt. In the list, the state at 0 is a metal.", "Started afresh as the opposed orders were, parallel spins lie at −371 meV per Np too, with another filling of the orbitals. So the differences from parallel spins in the list aren't couplings of the spins, and the order is in doubt.", "Its bands and formation energy have no values with spin–orbit coupling, since the further runs for that didn't find the crystal's gap again, even without the coupling.", "The sizes of their spin moments in μB with the coupling, and in brackets without it, are: Np 3.46 (3.62)."]}}